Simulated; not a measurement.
{"material": "rutile TiO₂ with 3 Ce for Ti in 8 formula units, with its cations in a quasi-random order, stress-free", "wanted": "its energy against competing phases", "series": ["rutile TiO₂ with 3 M for Ti in 8 formula units, with its cations in a quasi-random order, stress-free: M changes", "rutile TiO₂ with n times 1 Ce for Ti, with its cations in a quasi-random order, stress-free: the share changes"], "method": "Plane-wave PAW DFT in VASP 6.6.1 (a patched build, r10 and r13), at 0 K and without spin, in a neutral periodic cell, Ti₅Ce₃O₁₆. It has a cutoff of 600 eV, mostly the GW potentials, a correction for Pulay stress, and 16 k-points, moved a quarter of a step off Γ. Its cations' order is the one in that cell whose pair correlations are nearest to a random alloy's. The learned potential PET-MAD searched for distortions from 34 shaken starts, and PBEsol relaxed its lowest 2 minima and went on from the lowest. As the cell repeats, its added Ce atoms form endless rows of sites under 4.7 Å apart. Each functional relaxed the atoms and the lattice itself, and went on downhill wherever a vibration at Γ was unstable, alone or with a strain, whose stiffness was taken from the learned potential. So only distortions with this cell's period were tried. Each other phase has its own search and relaxations, in a cell and on a k-mesh of its own. The α-PbO₂-type and brookite cells had no test of their vibrations in DFT. For the α-PbO₂-type cell, each functional relaxed PBEsol's lowest form and at least one other, which PBEsol put within 20 meV per formula unit of its lowest, or within 5 meV for each 1% less volume, and which was over 2% denser or the first search's lowest. Each kept its own lowest that was still that phase. In r²SCAN+rVV10 and the LDA the kept form came from a start that PBEsol had put higher. The other functionals then relaxed each such form too, and took it if it was lower and still that phase. Since the functionals then had different forms of the anatase cell, PBEsol relaxed another functional's form too. Each functional's values are for the lowest minimum of this phase that it reached, to within 0.5 meV per formula unit, and any force constants that it takes from PBEsol are for PBEsol's own relaxation of that form or of its start. Since the functionals then had different forms of the brookite cell, r²SCAN+rVV10, PBEsol and the LDA each relaxed another functional's form too. HSE06's energies are for the r²SCAN+rVV10 structures, as PBEsol's on a fine k-mesh plus the hybrid's change from it on a coarse one. For the α-PbO₂-type cell it has the lower of two: on the form that r²SCAN+rVV10 kept, and on that functional's relaxation of the one that PBEsol had chosen.", "definitions": "A formula unit is that of the undoped host, TiO₂, with its share of any added or missing atoms. Energies have no zero-point or thermal part, and no surfaces. A cell's framework is the bonds of the cations on Ti's sites, up to 1.3 times each one's mean length. The cell counts as its phase while it keeps most of the ideal framework's bonds, gains few others, and keeps roughly its shape, so it may be tilted, distorted, or rebuilt around a dopant. Coordinations are Hoppe's effective ones.", "known_errors": ["Against measurements, where the first method is judged by marks that were set beforehand.", "The enthalpy from undoped rutile to anatase, brookite and α-PbO₂-type TiO₂, in r²SCAN+rVV10, PBEsol, the LDA and HSE06: 3 changes are off by 169%, 287%, 240% and 305% of their mean size (mark 50%); the sign is right in 0, 0, 0 and 0 of 3 (mark 100%). That misses.", "Every method here puts undoped anatase, brookite and α-PbO₂-type TiO₂ below rutile, though all three are measured to lie above it.", "In four cases, finer k-meshes moved these energies by up to 1.5 meV per formula unit (6% of that difference), and HSE06's by up to 4 meV (1% of that one).", "A doped cell is one arrangement, and not an average over them. So the arrangement, and the cell's shape, can decide the sign of a change, and of a trend with the share.", "The learned potential slightly favours polar forms. Of the first 135 cells that were searched again from another seed, two ended lower, by 1 and 4 meV per formula unit. "], "doubts": ["Some of these results are doubtful; see the notes after them."], "the anatase phase's energy over the rutile one's, in meV per formula unit": {"r²SCAN+rVV10": -187.6, "PBEsol": -169.6, "HSE06": -156.4, "methods_agree_on_the_sign": "yes"}, "the α-PbO₂-type phase's energy over the rutile one's, in meV per formula unit": {"r²SCAN+rVV10": -85.6, "PBEsol": -51.3, "LDA": -82.5, "HSE06": -45.5, "methods_agree_on_the_sign": "yes"}, "the brookite phase's energy over the rutile one's, in meV per formula unit": {"r²SCAN+rVV10": -206.7, "PBEsol": -181.4, "LDA": -226.3, "HSE06": -155.1, "methods_agree_on_the_sign": "yes"}, "changes": {"from": "rutile TiO₂, stress-free", "the anatase phase's energy over the rutile one's, in meV per formula unit": {"r²SCAN+rVV10": -183.3, "PBEsol": -106.8, "HSE06": -65.1, "methods_agree_on_the_sign": "yes"}, "the α-PbO₂-type phase's energy over the rutile one's, in meV per formula unit": {"r²SCAN+rVV10": -59.0, "PBEsol": -28.9, "LDA": -54.0, "HSE06": -39.3, "methods_agree_on_the_sign": "yes"}, "the brookite phase's energy over the rutile one's, in meV per formula unit": {"r²SCAN+rVV10": -191.0, "PBEsol": -140.1, "LDA": -194.9, "HSE06": -114.3, "methods_agree_on_the_sign": "yes"}}, "each_phase_in_r²SCAN+rVV10": {"rutile": {"space_group": "C2", "a_b_c_A": [4.855, 4.855, 3.184], "volume_per_formula_unit_A3": 37.46, "mean_bond_A_and_coordination": {"Ti": [1.932, 5.1], "Ce": [2.226, 5.9]}, "framework's_bonds": {"ideal": 48, "lost": 2, "new": 0}, "largest_shift_from_an_ideal_site_A": 0.42, "HSE06_gap_eV": 3.54}, "anatase": {"no_value": {"LDA": "In the LDA it relaxed into another structure. Its framework lost 4 of its 48 bonds and gained 11, and its cell stretched 71% more one way than another."}, "space_group": "P1", "a_b_c_A": [3.534, 3.804, 11.032], "volume_per_formula_unit_A3": 36.38, "mean_bond_A_and_coordination": {"Ce": [2.319, 7.0], "Ti": [1.906, 4.9]}, "framework's_bonds": {"ideal": 48, "lost": 3, "new": 7}, "largest_shift_from_an_ideal_site_A": 1.59, "HSE06_gap_eV": 2.71}, "α-PbO₂-type": {"space_group": "P1", "a_b_c_A": [5.125, 5.639, 4.911], "volume_per_formula_unit_A3": 35.46, "mean_bond_A_and_coordination": {"Ce": [2.244, 5.7], "Ti": [1.908, 4.7]}, "framework's_bonds": {"ideal": 48, "lost": 3, "new": 5}, "largest_shift_from_an_ideal_site_A": 0.46, "HSE06_gap_eV": 3.31}, "brookite": {"space_group": "P1", "a_b_c_A": [9.728, 5.488, 5.331], "volume_per_formula_unit_A3": 35.52, "mean_bond_A_and_coordination": {"Ti": [1.93, 5.2], "Ce": [2.304, 6.8]}, "framework's_bonds": {"ideal": 48, "lost": 2, "new": 7}, "largest_shift_from_an_ideal_site_A": 1.36, "HSE06_gap_eV": 3.36}}, "notes_on_the_results": {"doubts": ["From some starts the learned potential relaxed the anatase cell into another structure, which it put about 71 meV per formula unit lower, so that cell is probably only metastable.", "The anatase cell is partly rebuilt, since its framework has 7 bonds that the ideal phase lacks.", "The anatase cell is at the edge of what counts as that phase, since in r²SCAN+rVV10 and PBEsol its bonds or its shape have changed by more than the search itself allowed.", "The α-PbO₂-type cell is partly rebuilt, since its framework has 5 bonds that the ideal phase lacks.", "The functionals end in different forms of the α-PbO₂-type cell, whose framework's bonds number 50 in r²SCAN+rVV10, 49 in PBEsol and 53 in the LDA.", "The brookite cell is partly rebuilt, since its framework has 7 bonds that the ideal phase lacks.", "The brookite cell is at the edge of what counts as that phase, since in r²SCAN+rVV10, PBEsol and the LDA its bonds or its shape have changed by more than the search itself allowed.", "HSE06's energy for the α-PbO₂-type cell isn't for the form that r²SCAN+rVV10 kept, but for another of that functional's relaxed forms, which HSE06 puts 17 meV per formula unit lower."]}, "run_times": ["a search with the learned potential PET-MAD, 4 runs (24 atoms): 75 to 183 s each on 16 vCPUs (AMD EPYC).", "PBEsol relaxation in VASP, 17 runs (24 atoms): 180 to 1,282 s each on 16 vCPUs (AMD EPYC, Intel Xeon).", "PBEsol forces on displaced atoms in VASP, 18 runs (24 atoms): 1,736 to 3,670 s each on 16 vCPUs (AMD EPYC, Intel Xeon).", "r²SCAN+rVV10 relaxation in VASP, 43 runs (24 atoms): 445 to 2,144 s each on 16 vCPUs (AMD EPYC, Intel Xeon).", "PBEsol permittivity and Born charges by perturbation theory in VASP, 4 runs (24 atoms): 643 to 3,106 s each on 16 vCPUs (AMD EPYC, Intel Xeon).", "r²SCAN+rVV10 forces on displaced atoms in VASP, 24 runs (24 atoms): 1,048 to 3,029 s each on 16 vCPUs (AMD EPYC, Intel Xeon).", "LDA relaxation in VASP, 12 runs (24 atoms): 210 to 1,305 s each on 16 vCPUs (AMD EPYC, Intel Xeon).", "LDA forces on displaced atoms in VASP, 4 runs (24 atoms): 553 to 1,350 s each on 16 vCPUs (AMD EPYC, Intel Xeon).", "r²SCAN+rVV10 relaxation under constant forces in VASP, 2 runs (24 atoms): 1,996 to 2,330 s each on 16 vCPUs (AMD EPYC, Intel Xeon).", "r²SCAN+rVV10 levels on a fine mesh in VASP (24 atoms): 1,009 s on 16 vCPUs (AMD EPYC).", "PBEsol relaxation under constant forces in VASP (24 atoms): 591 s on 16 vCPUs (AMD EPYC).", "PBEsol levels on a fine mesh in VASP, 6 runs (24 atoms): 433 to 1,836 s each on 16 vCPUs (AMD EPYC).", "LDA permittivity and Born charges by perturbation theory in VASP (24 atoms): 3,249 s on 16 vCPUs (AMD EPYC).", "LDA relaxation under constant forces in VASP (24 atoms): 700 s on 16 vCPUs (AMD EPYC).", "LDA levels on a fine mesh in VASP (24 atoms): 417 s on 16 vCPUs (Intel Xeon).", "HSE06 single point in VASP, 5 runs (24 atoms): 599 to 1,173 s each on 32 vCPUs (AMD EPYC, Intel Xeon).", "dielectric-dependent hybrid single point in VASP (24 atoms): 582 s on 32 vCPUs (AMD EPYC).", "a relaxation with the learned potential PET-MAD (24 atoms): 33 s on 8 vCPUs (Intel Xeon)."]}